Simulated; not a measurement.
{"formula": "Mg2B2O5", "space_group": "P-1", "property": "point defect", "of": {"defect": "Li on Mg's site", "site": ["Mg", "2i", 0.2657, 0.6271, 0.8973]}, "method": {"name": "HSE06 supercell at one k-point, with the atoms held where r²SCAN left them after a search in PBEsol, and corrected for its size", "program": "VASP 6.6.1, with our DFT code for the band gap and the permittivities, and pydefect 0.10.1 for the correction", "known_error": "Only two deep acceptors' levels were checked, which were 0.06 and 0.13 eV deeper than measured; it binds localised holes less deeply than our study in r²SCAN, by up to 2 eV in the widest gaps."}, "notes": ["Charges from +1 to −1 were calculated, in a supercell of 108 atoms whose images lie 10.3 Å apart. There, at one mean-value k-point, away from Γ, VASP relaxed nine defect structures with PBEsol, and then, with r²SCAN, the best at each charge that the defect held. A relaxation stops, often at its first step in the second functional, once it is predicted to gain under 4 meV more in the first or 8 meV in the second, and that gain is counted. One that runs out of steps may have up to 50 meV left. The size correction (after Kumagai and Oba) uses a static permittivity of 6.2 to 7.3 by axis. Of two sites it is on the one that is lowest at a charge of −1, by 0.10 eV in PBEsol. Its other charges were started only there, and on another site its levels may differ.", "Only the nearest neighbours are listed, so longer bonds may be left out.", "The remaining notes are on the crystal's structure and ground state.", "The gap in r²SCAN is typically 20 to 30% too narrow, by our tests."], "caution": "Some of these results are doubtful; see the notes after them.", "values": {"host_band_gap_eV": 7.17, "stable_charges": [0, -1], "further_charges_may_be_stable": true, "transition_levels": [{"charges": "0/-1", "above_valence_band_eV": 0.81, "below_conduction_band_eV": 6.36}]}, "structure": {"cell": {"a": 3.111, "b": 6.162, "c": 9.202, "alpha": 104.43, "beta": 90.26, "gamma": 92.08}, "sites": [["Mg", "2i", 0.2313, 0.2098, 0.3543], ["Mg", "2i", 0.2657, 0.6271, 0.8973], ["B", "2i", 0.1644, 0.1205, 0.8308], ["B", "2i", 0.1995, 0.6817, 0.3569], ["O", "2i", 0.0632, 0.8618, 0.3001], ["O", "2i", 0.2357, 0.3042, 0.9466], ["O", "2i", 0.2416, 0.4775, 0.2583], ["O", "2i", 0.2708, 0.7249, 0.5053], ["O", "2i", 0.2771, 0.9069, 0.8197]], "relaxed_in": "r²SCAN", "starting_structure": "a measured one from the Crystallography Open Database"}, "ground_state": {"method": "r²SCAN", "program": "our DFT code", "energy_above_hull_meV_per_atom": 0, "magnetic_order": "none"}, "notes_on_the_results": {"notes": ["VASP then ran HSE06 on two of the defect's structures and on the perfect cell, with the atoms held. Those are the states that were stable in r²SCAN or might become so, and the hybrid hasn't tested any other charge. The valence-band top is the perfect cell's highest level, moved by r²SCAN's step from its k-point to the true top, and the gap of 7.2 eV is HSE06's by our DFT code.", "As the Fermi level rises through the gap, the defect's charge goes from 0 to −1. (0/−1) lies 0.81 eV above the valence-band top and 6.36 eV below the conduction-band bottom. No positive state was found to be stable in the gap (but no starting structure put a second hole into the first one's distortion).", "Counting from the valence-band top, the study from r²SCAN's energies, in the same gap, has (0/−1) at 1.90 eV. That study's energy at a charge of 0 isn't plain r²SCAN's, whose self-interaction tends to spread a carrier. The trapped hole's energy is taken from its orbital, as calculated in the same structure without that carrier.", "At a charge of −1, it has 6 O at 2.04 to 2.23 Å, where Mg had 6 O at 2.02 to 2.15 Å. At a charge of 0, with one unpaired electron and 89% of the atoms' spin on two O, it has 5 O at 1.97 to 2.33 Å, where Mg had 6 O at 2.02 to 2.15 Å (of which 1 O is now 2.45 Å away).", "With self-interaction taken out, the study in r²SCAN traps a hole 1.90 eV from the valence-band top, at a charge of 0. Methods can differ by half an eV or more on such a carrier, even on one structure.", "HSE06 often makes so wide a gap too narrow, by a few tenths of an eV or, in the widest, by over 2 eV, so levels may lie further from one edge or both than is given, and one just inside the true gap may be missed."]}, "run_times": {"this_property": ["Our DFT code, r²SCAN single point (18 atoms, 60 k-points): 12 s on 4 vCPUs (AMD EPYC).", "Our DFT code, HSE06 single point with band energies (18 atoms, 30 k-points, bands at 1 k-point): 47 s on 16 vCPUs (AMD EPYC).", "Our DFT code, r²SCAN single point with band energies (18 atoms, 120 k-points, bands at 4 k-points): 9 s on 16 vCPUs (AMD EPYC).", "Our DFT code, r²SCAN DFPT Γ-point phonons, permittivity and Born charges with their ground state (18 atoms, 60 k-points, further k-points of its own for the field's response): 32 s on 16 vCPUs (AMD EPYC).", "pydefect, finite-size charge corrections, 18 runs: 2 to 5 s each on 4 vCPUs (AMD EPYC), summing to 63 s.", "Its runs, timed or not, include those on the perfect crystal, and the semilocal search for the defect's structures."]}}